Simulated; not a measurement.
{"material": "amorphous As₂₃Ag₂₁Ge₉Se₄₇", "nominal_atomic_percent": {"Ag": 21.0, "As": 23.0, "Ge": 9.0, "Se": 47.0}, "how_its_cells_were_made": "The learned potential PET-MAD-S 1.6 cooled 6 melts of about 100 atoms (starting temperature 1100 K) at 8.3 to 8.6 K/ps, under 1 GPa and with its pressure corrected to DFT's, to 45% of their starting temperature, and then to 300 K in a few ps. VASP, in r²SCAN+rVV10 without spin, then relaxed each glass's atoms and volume at 0 K. The melts were cooled under a load, which was chosen to bring six trial glasses near their measured densities. So fast a quench leaves more disorder than a real glass has, and the composition may really crystallise or unmix.", "cell": "Number 3 of 6. One cell's values scatter about the glass's.", "atoms_in_the_cell": {"Ag": 21, "As": 23, "Ge": 9, "Se": 47}, "structure": {"method": "A learned potential's quench, last relaxed in r²SCAN+rVV10 by our DFT code.", "cubic_cell_side_angstrom": 13.53, "positions_angstrom": {"Ag": [[5.93, 1.24, 9.57], [7.3, 11.11, 9.26], [0.7, 6.87, 6.73], [9.44, 4.03, 6.63], [11.51, 8.19, 1.96], [11.33, 7.9, 12.23], [4.63, 2.23, 7.14], [0.0, 1.6, 2.21], [0.31, 4.74, 1.78], [7.61, 1.72, 7.22], [9.69, 2.6, 3.94], [6.34, 8.58, 7.46], [4.97, 3.99, 9.42], [2.38, 13.37, 5.39], [6.79, 8.34, 4.61], [8.25, 11.54, 2.45], [11.8, 12.26, 10.41], [3.06, 0.19, 11.74], [9.32, 6.12, 3.11], [7.13, 5.44, 7.8], [3.02, 4.62, 2.91]], "As": [[3.13, 9.89, 0.39], [11.72, 11.2, 5.14], [8.64, 7.18, 9.25], [12.23, 1.52, 8.86], [4.18, 7.8, 4.89], [13.03, 2.5, 5.74], [8.7, 9.54, 6.59], [3.9, 3.91, 5.32], [11.99, 13.2, 13.0], [0.84, 9.22, 9.57], [1.61, 6.31, 11.58], [7.97, 11.86, 5.99], [8.03, 8.4, 0.28], [7.02, 1.21, 12.42], [3.12, 9.99, 5.5], [11.61, 5.67, 4.41], [0.79, 9.23, 5.67], [9.68, 2.81, 1.21], [12.06, 3.37, 3.69], [8.66, 11.71, 11.86], [2.67, 4.23, 10.61], [3.24, 6.05, 6.37], [8.09, 5.53, 12.86]], "Ge": [[10.17, 9.19, 8.77], [3.9, 12.06, 8.18], [4.82, 7.2, 12.87], [1.36, 3.06, 12.38], [6.22, 3.99, 4.46], [0.77, 10.44, 13.31], [0.49, 10.63, 7.59], [5.43, 1.96, 1.63], [4.16, 12.15, 2.64]], "Se": [[9.77, 12.53, 4.49], [13.46, 12.22, 1.18], [7.74, 5.73, 5.19], [9.97, 12.13, 0.36], [10.47, 5.04, 1.04], [3.03, 7.28, 2.94], [4.06, 12.1, 0.22], [13.38, 6.81, 3.38], [6.06, 5.7, 11.5], [3.99, 0.99, 3.24], [9.04, 8.78, 2.44], [12.34, 8.0, 9.28], [7.38, 1.91, 4.67], [13.36, 4.96, 12.53], [0.7, 1.06, 11.44], [8.62, 12.9, 8.02], [11.77, 5.66, 6.73], [9.78, 6.11, 11.17], [7.07, 10.53, 13.2], [4.64, 6.46, 8.23], [10.61, 9.06, 5.24], [4.82, 13.27, 6.39], [4.84, 2.15, 12.82], [2.92, 6.02, 0.04], [10.94, 1.8, 6.77], [10.34, 10.12, 11.06], [11.77, 11.55, 7.6], [3.94, 9.12, 11.75], [5.94, 7.79, 1.35], [3.96, 9.7, 8.03], [2.11, 2.72, 1.1], [8.65, 3.09, 12.38], [0.05, 0.5, 4.53], [2.12, 11.24, 3.34], [10.47, 0.97, 10.27], [1.59, 12.74, 8.0], [6.03, 4.23, 2.05], [12.62, 3.93, 9.28], [4.93, 12.55, 10.25], [7.46, 3.24, 9.28], [13.35, 8.31, 0.14], [7.04, 8.71, 10.1], [1.35, 3.8, 8.66], [11.79, 2.0, 0.21], [5.94, 10.87, 3.46], [7.3, 0.55, 1.23], [0.67, 11.2, 11.02]]}}, "density": {"method": "The volume that VASP's r²SCAN+rVV10 gave after the learned potential's quench.", "known_error": "It was about 4% under the measured density in 32 chalcogenide glasses and films.", "g_per_cm3": 5.6}, "thermal_conductivity": {"method": "Calculated by the harmonic theory of Allen and Feldman, in r²SCAN+rVV10 without spin, by our plane-wave PAW DFT code. That relaxed the cell's atoms again at its volume, to 0.003 eV/Å, and found its force constants by perturbation theory, at 420 eV and Γ. They were interpolated to 4×4×4 wavevectors. The long-ranged forces of the Born charges are left out in this cell, where the filled and empty levels at that k-point, which may be a defect's, lie within 0.5 eV, and the levels there are smeared by 0.05 eV. A mode's diffusivity sums its couplings to the others by the heat flux, and we gave that sum's delta function a Gaussian's standard deviation of 0.37 meV, which is four spacings of the lower half of the modes. The modes have Bose–Einstein statistics, and the structure is frozen at every temperature. Anharmonicity, the long free paths of sound waves, any electrons' heat and a film's interfaces are left out.", "known_error": "It usually reads low, and it failed its check on changes. For about 35 chalcogenide glasses and films at room temperature, it gave a median of about 0.75 of the measured value, and 0.6 to 1.15 for eight in ten. Most bulk selenides read about 0.7, as did Ge₂Sb₂Te₅, the best-measured film, while one laboratory's films and two Te-rich glasses mostly read high. It followed the changes among bulk Ge–Ga–Se glasses, but among like tellurides it did worse than assuming none. Other temperatures are unchecked, and many such glasses soften or crystallise below 600 K.", "cautions": ["Some of these results are doubtful; see the notes after them."], "at_300_k_w_per_m_k": 0.193, "along_x_y_and_z_at_300_k_w_per_m_k": [0.212, 0.18, 0.185], "by_temperature_w_per_m_k": {"100 K": 0.176, "150 K": 0.186, "200 K": 0.19, "250 K": 0.192, "300 K": 0.193, "400 K": 0.194, "500 K": 0.194, "600 K": 0.195}, "notes_on_the_results": {"cautions": ["In this cell, some interpolated modes away from Γ are imaginary, and are left out."]}}, "run_times": ["r²SCAN+rVV10 relaxation, perturbation theory and Allen–Feldman sums in our DFT code (100 atoms): 3,496 s on 16 vCPUs (AMD EPYC)."]}